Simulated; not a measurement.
{"formula": "Cu2ZnSiSe4", "space_group": "Pmn2_1", "property": "point defect", "of": {"defect": "N on Se's site", "site": ["Se", "2a", 0, 0.6813, 0.3471]}, "method": {"name": "r²SCAN supercell at one k-point, searched from several starting structures in PBEsol, corrected for its size, and set against HSE06's band edges, with the energies of the states that are stable or nearly so from a larger supercell of 160 atoms", "program": "VASP 6.6.1, with our DFT code for the band edges and the permittivity, and pydefect 0.10.1 for the correction", "known_error": "Twenty-four acceptors' levels were 0.26 eV from measured ones on average, and mostly too deep, and localised holes were up to 0.8 eV too deep; formation energies were 0.5 eV off for Schottky and Frenkel pairs, nearly all in halides, and a like calculation of neutral oxygen vacancies was 0.8 eV off; those tests had no larger supercell, with which 21 acceptors' error fell from 0.22 to 0.16 eV."}, "notes": ["N₂ is taken as no richer than at 1000 K and 1 bar, and all else is at 0 K.", "Only the nearest neighbours are listed, so longer bonds may be left out. An element's sites are numbered in the order in which the structure lists them.", "The remaining notes are on the crystal's structure and ground state.", "r²SCAN puts Cu's and Ag's filled d levels too high, so such a compound's gap is typically 0.6 to 1.1 eV too narrow, and can close."], "caution": "Some of these results are doubtful; see the notes after them.", "values": {"host_band_gap_eV": 1.68, "stable_charges": [0, -1], "further_charges_may_be_stable": true, "transition_levels": [{"charges": "0/-1", "above_valence_band_eV": 0.38, "below_conduction_band_eV": 1.3, "kind": "hole localised at the defect"}], "formation_energy_with_fermi_level_at_valence_band_top_eV": {"0": 2.73, "-1": 3.11}, "formation_energy_with_fermi_level_in_mid_gap_eV": 2.27, "growth_for_these_energies": {"favours_the_defect": "most", "chemical_potentials_from_elements_at_0_K_eV": {"N": -2.0, "Se": -0.62}, "in_equilibrium_with": ["solid Cu₄Si from our own calculations", "solid ZnSe from the Materials Project", "solid Cu₃SiSe₄ from OQMD", "solid Si₃N₄ from the Materials Project"]}, "unpaired_electrons": {"0": 1, "-1": 0}, "capture_of_a_carrier": {"charge_before": 0, "captures": "electron", "zero_phonon_line_eV": 1.3, "relaxation_energy_eV": 0.12, "mean_phonon_energy_meV": 53, "huang_rhys_factor": null, "classical_barrier_to_nonradiative_capture_eV": 2.78, "emission_peak_if_radiative_eV": 1.17, "emission_width_at_300_K_eV": 0.22}}, "structure": {"cell": {"a": 7.738, "b": 6.772, "c": 6.452}, "sites": [["Cu", "4b", 0.2478, 0.1732, 0], ["Zn", "2a", 0, 0.3484, 0.4898], ["Si", "2a", 0, 0.6687, 0.9899], ["Se", "2a", 0, 0.3493, 0.8726], ["Se", "2a", 0, 0.6813, 0.3471], ["Se", "4b", 0.2399, 0.8369, 0.8703]], "relaxed_in": "r²SCAN", "starting_structure": "a calculated one from the Materials Project"}, "ground_state": {"method": "r²SCAN", "program": "our DFT code", "energy_above_hull_meV_per_atom": 4, "magnetic_order": "none"}, "notes_on_the_results": {"notes": ["Charges from +1 to −1 were calculated, in a supercell of 64 atoms whose images lie 12.1 Å apart. There, at one mean-value k-point, away from Γ, VASP relaxed 56 defect structures with PBEsol, and then, with r²SCAN, the best at each charge that the defect held. A relaxation stops, often at its first step in the second functional, once it is predicted to gain under 4 meV more in the first or 8 meV in the second, and that gain is counted. One that runs out of steps may have up to 50 meV left. The size correction (after Kumagai and Oba) uses a static permittivity of 9.5 to 10.4 by axis. Each of three sites of Se had its own search through the charges. The numbers here are for the site Se2, on which the defect costs least in r²SCAN, to within 0.05 eV, at a charge of 0.", "Aligned by the mean electrostatic potential, HSE06's valence-band top lies 0.59 eV below r²SCAN's, and its conduction-band bottom 0.16 eV above r²SCAN's, whose gap is 0.92 eV with the supercell's settings. Unless it is said below, a deep level stays put while those edges move, so its depth changes by that edge's shift.", "With r²SCAN, VASP also relaxed the states that are stable or nearly so in a larger supercell, of 160 atoms whose images lie 15.5 Å apart, and corrected them likewise. That changed their energies by −0.01 eV at 0 with the hole trapped and −0.01 eV at −1. The results include those changes, while the structures, the relaxation that follows a capture and any other state's energy are the first cell's. Counting from the valence-band top, the first cell alone gave (0/−1) at 0.38 eV.", "At the level (0/−1) the hole is localised on and around one Cu (one with 1 N and 3 Se neighbours). Its energy is taken from the orbital that it empties, in the distorted cell with that orbital filled, since r²SCAN would spread it out, and moves with the valence-band top from r²SCAN to HSE06. It isn't known whether the defect can turn positive, since no starting structure put a second hole into the first one's distortion.", "At a charge of −1, it has 1 Si at 1.69 Å, 1 Zn at 1.96 Å and 2 Cu at 1.99 Å, where Se had 1 Si at 2.31 Å, 2 Cu at 2.40 Å and 1 Zn at 2.44 Å, and lies 0.3 Å off the site. At a charge of 0 the defect has the localised hole. 30% of its orbital is on one Cu, with 30% on another Cu and 8% on one N nearby. The first Cu's bond to N, of 1.98 Å, shortens by 0.04 Å, and its 3 bonds to Se, of 2.47 to 2.64 Å, change by between −0.02 and +0.11 Å.", "These energies put the crystal 4 meV per atom above its competing phases of other formulas, which is within the functional's error, so it is taken as level with them, which narrows the chemical potentials' range or fixes them.", "At a charge of 0 the defect can capture an electron from the conduction-band bottom, which frees 1.30 eV. The atoms then move, by 1.8 amu^½ Å in mass-weighted distance, and give 0.12 eV to phonons, so the emission peaks at 1.17 eV. Of that relaxation, 0.04 eV is the correction for the cell's size, mostly for the ions' polarisation beyond it. The motion and its forces are only those within the cell. By the forces that set off that motion, the phonons' mean energy is 53 meV, and so the Huang–Rhys factor is 2.3. That makes the band 0.19 eV wide at half its height in the cold, and 0.22 eV at 300 K. The two states' parabolas cross 2.8 eV up, which is the classical barrier to capture without light. Any error in HSE06's gap passes into these energies. Stiff modes rule the phonons' mean energy, and far softer ones the atoms' motion, so that Huang–Rhys factor can't be trusted. In our tests in GaN, this method's emission peaks were 0.15 to 0.9 eV too low.", "The levels on the other sites are only for information, and are from r²SCAN's energies in the first supercell, counted from HSE06's valence-band top. On Se1 it costs 0.02 eV more in mid-gap, and has (0/−1) shallow, about 0.071 eV from the valence-band top by a hydrogen-like model. On Se3 it costs 0.18 eV more in mid-gap, and has (0/−1) shallow, about 0.071 eV from the valence-band top by a hydrogen-like model.", "With the Fermi level at the valence-band top, the formation energy is 5.03 eV at a charge of +1. By these runs that charge is never stable, and in a larger cell the defect may not keep it.", "Another form of this crystal is 4 meV per atom lower, so this one may be unstable to a distortion that this supercell can't hold."]}, "run_times": {"this_property": ["Our DFT code, r²SCAN single point (16 atoms, 36 k-points): 20 s on 4 vCPUs (AMD EPYC).", "Our DFT code, HSE06 single point with band energies (16 atoms, 54 k-points, bands at 3 k-points): 4.3 min on 16 vCPUs (AMD EPYC).", "Our DFT code, r²SCAN single point with band energies (16 atoms, 54 k-points, bands at 4 k-points): 31 s on 4 vCPUs (Intel Xeon).", "Our DFT code, r²SCAN DFPT Γ-point phonons, permittivity and Born charges with their ground state (16 atoms, 72 k-points, further k-points of its own for the field's response): 24 min on 4 vCPUs (Intel Xeon Platinum 8259CL).", "pydefect, finite-size charge corrections, 58 runs: 1 to 4 s each on 4 vCPUs, summing to 2.2 min.", "Its runs, timed or not, include those on the perfect crystal, and any on an element, but not those behind its hull of competing phases."]}}